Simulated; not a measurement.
{"conductor": "NbAs (TaAs type)", "space_group": "I4_1md (109)", "shape": "a free-standing (001) film whose faces are the two unlike sides of one cut, with the upper ending in Nb", "atoms_in_the_bare_cut's_repeat": "Nb10As10", "nominal_thickness_nm_at_r²SCAN's_lattice": 2.95, "series": ["The (001) films of NbAs (TaAs type) whose faces are the two unlike sides of one cut, with the upper ending in Nb", "Conductors' bare films of about 3 nm in thickness"], "about": "The ballistic conductance counts the channels that are open along the current, with the atoms at rest. It's the most that this perfect periodic structure could pass, with ideal contacts, and isn't a resistivity: a real line conducts far less once it's longer than a mean free path, and roughness can scatter its surface's states most.", "method": "Plane-wave PAW DFT in VASP, in r²SCAN, PBEsol and RPBE, at 450 eV, with the datasets As and Nb_pv, about 15 Å of vacuum and no dipole correction. The structure is r²SCAN's, and in PBEsol and RPBE it's scaled evenly to that method's own bulk volume, without being relaxed again. The self-consistent run, which gives the work function, has a Gaussian smearing of 0.06 eV, and k-points that span 60 Å or more. In its fixed potential we took the bands and their slopes at 880 k-points in r²SCAN, on a mesh that is 2 times as fine near the Fermi level. Our own script then continued each level linearly across its cell of that mesh, found the chemical potential at 300 K, and averaged the number of open channels over the electrons' energies. The bulk's values are calculated likewise, along the same direction, with our tests' finer mesh and shorter step, which may still leave them a few per cent too high. The nominal thickness is that of a layer that holds the conductor's atoms at the bulk's mean volume for an atom. The excess energy is at 0 K, over as much of the bulk crystal as its atoms make. 1 fΩ m² is 10⁻¹⁵ Ω m², and one quantum is 77.5 µS.", "structure_found_by": "It's a flat cut through the crystal. It keeps r²SCAN's bulk lattice along its plane, in the shortest repeat. PBEsol relaxed all its atoms, both as cut and from a shaken start with no symmetry. The shaken one ended no lower, to within 7 meV, so r²SCAN then relaxed the other. Longer repeats and other packings weren't searched, so it needn't be the lowest form, and a real film might reconstruct or break up. r²SCAN's relaxation has 0.1 eV of smearing, and k-points that span 40 Å or more. With those it also tried a start with parallel moments and one with mixed signs. The cell is 0.183 eV lower with moments, so it was relaxed again with them, and the other methods start from those. Each method's final run also started from larger moments, whose state is taken, with no further relaxation, if it's over 3 meV lower. Another magnetic order may be lower still.", "tests": "Our sums gave free electrons' exact conductance within 1% in one, two and three dimensions, but they can miscount at a node or a small gap, usually upwards, unless the mesh there is very fine. Several metals' bulk conductances are within about 1% of those that a second code, our DFT code, gave by another method, and CoSi's and CuAl2's within 3%. A finer mesh moved most tested bulks' by at most about 1%. In seven films, of Cu, Ru, Mo, NiAl, MoP, CoSi and NbAs, a cutoff of 600 eV, 5 Å more vacuum, denser k-points or a finer mesh for the bands moved r²SCAN's conductance by at most 1.1%, its excess energy by 0.4% and its work function by 0.03 eV (0.7%). ", "lab_check": "The conductance hasn't been checked against measurements. The work functions missed our check, on 24 clean faces of ten elements, in films of 1.5 nm or more, against Derry, Kern and Worth's recommended values (as arXiv:1902.07811 quotes them). On average r²SCAN's were 0.28 eV (5.9%) off, PBEsol's 0.20 eV (4.2%) and RPBE's 0.41 eV (8.7%), mostly too low, where our mark was 5%. Their changes between faces were 38 to 43% off, against a mark of 35%, though about 89% had the right sign.", "doubts": ["Some of these results are doubtful; see the notes after them."], "results": {"r²SCAN": {"ballistic_conductance_along": {"[010]": {"in_quanta_of_2e2_over_h_per_nm_of_width": 6.42, "per_area_of_the_cross_section_per_fOhm_m2": 0.169, "the_bulk's_per_fOhm_m2": 0.0468, "over_the_bulk's": 3.61, "quanta_with_the_chemical_potential_shifted_by_eV": {"-0.2": 9.92, "-0.1": 8.4, "+0.1": 5.87, "+0.2": 5.86}, "percent_in_the_up_spin": 50, "conductivity_over_the_bulk's_if_all_states_had_one_lifetime": 2.93}, "[100]": {"in_quanta_of_2e2_over_h_per_nm_of_width": 6.28, "per_area_of_the_cross_section_per_fOhm_m2": 0.165, "the_bulk's_per_fOhm_m2": 0.0468, "over_the_bulk's": 3.53, "quanta_with_the_chemical_potential_shifted_by_eV": {"-0.2": 10.8, "-0.1": 9.21, "+0.1": 5.01, "+0.2": 6.33}, "percent_in_the_up_spin": 50, "conductivity_over_the_bulk's_if_all_states_had_one_lifetime": 2.9}}, "density_of_states_at_the_chemical_potential_per_eV_and_atom_of_the_conductor": 0.193, "the_bulk's_density_of_states": 0.0445, "mean_of_the_two_faces'_work_functions_eV": 4.45, "excess_energy_eV_per_atom": 0.148, "excess_energy_per_nominal_surface_J_m2": 1.97, "moments_in_the_atoms'_spheres_muB": {"least": -0.05, "most": 1.23, "sum": 1.25}}, "PBEsol": {"lengths_scaled_by": 0.9915, "ballistic_conductance_along": {"[010]": {"in_quanta_of_2e2_over_h_per_nm_of_width": 8.89, "per_area_of_the_cross_section_per_fOhm_m2": 0.236, "the_bulk's_per_fOhm_m2": 0.0501, "over_the_bulk's": 4.71, "quanta_with_the_chemical_potential_shifted_by_eV": {"-0.2": 13.1, "-0.1": 11.4, "+0.1": 6.59, "+0.2": 6.31}, "percent_in_the_up_spin": 49, "conductivity_over_the_bulk's_if_all_states_had_one_lifetime": 3.6}, "[100]": {"in_quanta_of_2e2_over_h_per_nm_of_width": 9.01, "per_area_of_the_cross_section_per_fOhm_m2": 0.239, "the_bulk's_per_fOhm_m2": 0.0501, "over_the_bulk's": 4.77, "quanta_with_the_chemical_potential_shifted_by_eV": {"-0.2": 13.2, "-0.1": 11.3, "+0.1": 6.75, "+0.2": 6.78}, "percent_in_the_up_spin": 50, "conductivity_over_the_bulk's_if_all_states_had_one_lifetime": 3.41}}, "density_of_states_at_the_chemical_potential_per_eV_and_atom_of_the_conductor": 0.308, "the_bulk's_density_of_states": 0.0483, "mean_of_the_two_faces'_work_functions_eV": 4.48, "excess_energy_eV_per_atom": 0.162, "excess_energy_per_nominal_surface_J_m2": 2.19, "moments_in_the_atoms'_spheres_muB": {"least": -0.02, "most": 0.77, "sum": 0.78}}, "RPBE": {"lengths_scaled_by": 1.0074, "ballistic_conductance_along": {"[010]": {"in_quanta_of_2e2_over_h_per_nm_of_width": 7.62, "per_area_of_the_cross_section_per_fOhm_m2": 0.199, "the_bulk's_per_fOhm_m2": 0.0495, "over_the_bulk's": 4.02, "quanta_with_the_chemical_potential_shifted_by_eV": {"-0.2": 11.9, "-0.1": 9.48, "+0.1": 6.13, "+0.2": 6.3}, "percent_in_the_up_spin": 48, "conductivity_over_the_bulk's_if_all_states_had_one_lifetime": 3.15}, "[100]": {"in_quanta_of_2e2_over_h_per_nm_of_width": 7.21, "per_area_of_the_cross_section_per_fOhm_m2": 0.188, "the_bulk's_per_fOhm_m2": 0.0495, "over_the_bulk's": 3.8, "quanta_with_the_chemical_potential_shifted_by_eV": {"-0.2": 12.0, "-0.1": 10.1, "+0.1": 5.75, "+0.2": 7.02}, "percent_in_the_up_spin": 50, "conductivity_over_the_bulk's_if_all_states_had_one_lifetime": 2.89}}, "density_of_states_at_the_chemical_potential_per_eV_and_atom_of_the_conductor": 0.276, "the_bulk's_density_of_states": 0.0529, "mean_of_the_two_faces'_work_functions_eV": 4.26, "excess_energy_eV_per_atom": 0.131, "excess_energy_per_nominal_surface_J_m2": 1.71, "moments_in_the_atoms'_spheres_muB": {"least": -0.03, "most": 1.03, "sum": 1.05}}, "PBEsol+SOC": {"no_result": "It's magnetic in PBEsol, and we added spin–orbit coupling only where there are no moments."}}, "agreement_on_the_conductance_per_area": {"[010]": {"range_across_methods_as_percent_of_their_mean": 33, "it_is": "above the bulk's in every method"}, "[100]": {"range_across_methods_as_percent_of_their_mean": 37, "it_is": "above the bulk's in every method"}}, "inside_the_film": {"about": "In r²SCAN. The shares of the conductance along [010] weigh each state by its projections on the atoms' spheres, which favour d orbitals.", "layers": 20, "spacings_of_the_top_layers_in_the_bulk_and_here_A": [[0.968, 0.761], [1.978, 2.01], [0.968, 0.979]], "percent_of_the_conductance_by_layer_from_the_top": [["Nb", 20.4], ["As", 1.5], ["Nb", 10.4], ["As", 1.0], ["Nb", 7.6], ["As", 1.0], ["Nb", 6.0], ["As", 0.6], ["Nb", 3.7], ["As", 0.6], ["Nb", 4.0], ["As", 0.7], ["Nb", 4.6], ["As", 1.3], ["Nb", 8.2], ["As", 1.1], ["Nb", 7.4], ["As", 1.7], ["Nb", 9.6], ["As", 8.8]], "surface_states": {"about": "States with over three quarters of their weight within 5 Å of the outermost atoms. We haven't tested which of them are topological.", "percent_of_the_conductance": 41, "percent_of_the_atoms_that_lie_there": 40}}, "structure_in_r²SCAN": {"repeat_A": [[3.4692, 0.0, 0.0], [0.0, 3.4692, 0.0]], "currents'_directions": {"[010]": [1.0, 0.0, 0.0], "[100]": [0.0, -1.0, 0.0]}, "atoms_A": [["As", 1.735, 0.0, 7.462], ["Nb", 0.0, 1.735, 8.463], ["As", 1.735, 1.735, 10.442], ["Nb", 0.0, 0.0, 11.431], ["As", 0.0, 1.735, 13.406], ["Nb", 1.735, 0.0, 14.381], ["As", 0.0, 0.0, 16.358], ["Nb", 1.735, 1.735, 17.328], ["As", 1.735, 0.0, 19.306], ["Nb", 0.0, 1.735, 20.275], ["As", 1.735, 1.735, 22.253], ["Nb", 0.0, 0.0, 23.222], ["As", 0.0, 1.735, 25.199], ["Nb", 1.735, 0.0, 26.167], ["As", 0.0, 0.0, 28.142], ["Nb", 1.735, 1.735, 29.11], ["As", 1.735, 0.0, 31.085], ["Nb", 0.0, 1.735, 32.063], ["As", 1.735, 1.735, 34.073], ["Nb", 0.0, 0.0, 34.834]], "their_moments_muB": [0.0, 0.0, 0.0, 0.0, 0.0, 0.0, 0.0, 0.0, 0.0, 0.0, 0.0, 0.0, 0.0, 0.01, 0.0, 0.06, 0.0, -0.01, -0.05, 1.21]}, "notes_on_the_results": {"doubts": ["It has moments in r²SCAN, unlike the bulk in these runs. r²SCAN tends to overestimate a metal's moments, so they may be too large or spurious."]}, "run_times": ["r²SCAN relaxation of a bulk crystal, in VASP, 2 runs (4 atoms): 49 to 277 s each on 16 vCPUs (AMD EPYC).", "r²SCAN bands of a bulk crystal, in VASP (4 atoms): 8,225 s on 32 vCPUs (AMD EPYC).", "PBEsol relaxation of a bulk crystal, in VASP, 2 runs (4 atoms): 22 to 97 s each on 16 vCPUs (AMD EPYC, Intel Xeon).", "PBEsol bands of a bulk crystal, in VASP (4 atoms): 2,937 s on 32 vCPUs (AMD EPYC).", "RPBE relaxation of a bulk crystal, in VASP, 2 runs (4 atoms): 27 to 112 s each on 16 vCPUs (AMD EPYC, Intel Xeon).", "RPBE bands of a bulk crystal, in VASP (4 atoms): 5,113 s on 32 vCPUs (AMD EPYC).", "PBEsol bands with spin–orbit coupling of a bulk crystal, in VASP (4 atoms): 16,429 s on 32 vCPUs (AMD EPYC).", "PBEsol relaxation of a film, in VASP, 2 runs (20 atoms): 1,528 to 5,962 s each on 16 vCPUs (AMD EPYC).", "r²SCAN relaxation of a film, in VASP, 2 runs (20 atoms): 5,534 to 5,855 s each on 16 vCPUs (AMD EPYC).", "r²SCAN single point of a film, in VASP, 3 runs (20 atoms): 2,191 to 7,430 s each on 16 vCPUs (AMD EPYC).", "r²SCAN bands of a film, in VASP (20 atoms): 41,523 s on 16 vCPUs (Intel Xeon).", "r²SCAN single point of a bulk crystal, in VASP (4 atoms): 92 s on 16 vCPUs (AMD EPYC).", "PBEsol bands of a film, in VASP (20 atoms): 5,555 s on 16 vCPUs (AMD EPYC).", "PBEsol single point of a film, in VASP (20 atoms): 2,775 s on 16 vCPUs (AMD EPYC).", "PBEsol single point of a bulk crystal, in VASP (4 atoms): 50 s on 16 vCPUs (AMD EPYC).", "RPBE bands of a film, in VASP (20 atoms): 10,005 s on 16 vCPUs (AMD EPYC).", "RPBE single point of a film, in VASP (20 atoms): 2,326 s on 16 vCPUs (AMD EPYC).", "RPBE single point of a bulk crystal, in VASP (4 atoms): 41 s on 16 vCPUs (AMD EPYC)."]}